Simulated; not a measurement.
{"formula": "Ba4SnTe5", "space_group": "I4/mmm", "property": "Bader charges", "method": {"name": "r²SCAN+rVV10, with Bader's analysis of the density", "program": "our DFT code", "known_error": "In our tests on over 100 crystals, our DFT code's and VASP's mean charges of an element differed by 0.01 e in the median, and by about 0.3 e at most, in perchlorates, where our DFT code's match a calculation with all the electrons."}, "notes": ["Sites are numbered by element in the order of the structure's list, and are given only where an element's atoms differ by 0.05 e or more.", "A Bader charge is not an oxidation state: in a salt it's usually smaller, and in an alloy it also counts how the atoms share the space.", "Our own script averages the atoms' charges, and gives any maximum of the density on a bond between two like atoms of a non-metal or metalloid to those atoms.", "The values leave out spin–orbit coupling.", "The remaining notes are on the crystal's structure and ground state.", "Without spin–orbit coupling, a narrow gap in r²SCAN+rVV10 of a compound of Sb, Te, Hg or Tl can be too wide as well as too narrow.", "With spin–orbit coupling a gap in r²SCAN+rVV10 is usually too narrow, so it needn't be nearer the real one than the gap without."], "structure": {"cell": {"a": 4.884, "c": 34.498}, "sites": [["Ba", "4e", 0, 0, 0.1985], ["Ba", "4e", 0, 0, 0.4023], ["Sn", "2a", 0, 0, 0], ["Te", "2b", 0, 0, 0.5], ["Te", "4e", 0, 0, 0.0953], ["Te", "4e", 0, 0, 0.3003]], "relaxed_in": "r²SCAN+rVV10", "starting_structure": "a calculated one from the Alexandria database"}, "values": {"mean_charges_e": {"Ba": 1.4, "Sn": 0.75, "Te": -1.27}, "charges_of_unlike_sites_e": {"Te1": -0.96, "Te2": -1.29, "Te3": -1.4}, "mean_basin_volumes_Å3": {"Ba": 29.2, "Sn": 30.9, "Te": 52.8}}, "ground_state": {"method": "r²SCAN+rVV10", "program": "our DFT code", "energy_above_hull_meV_per_atom": 48, "magnetic_order": "none"}, "notes_on_the_results": {"notes": ["The remaining notes are on the crystal's structure and ground state.", "Another structure of this formula, one from Alexandria in space group I4, lies 14 meV per atom below the crystal."]}, "run_times": {"this_property": ["Our DFT code, r²SCAN+rVV10 single point with Bader charges (10 atoms, 128 k-points): 34 s on 4 vCPUs (AMD EPYC)."]}}